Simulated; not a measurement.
{"material": "amorphous Si₆₁B₂₇Al₁₂ oxynitride with 29% N", "family": "silicate glasses and oxynitrides", "design": {"base": "Si", "second": "B", "second_percent": 27, "third": "Al", "third_percent": 12, "fourth": null, "fourth_percent": 0, "nitrogen": 29}, "nominal_atomic_percent": {"Al": 4.66, "B": 10.48, "N": 17.74, "O": 43.44, "Si": 23.68}, "method": "One cell of this glass, which learned potentials quenched from the melt and DFT then relaxed. One cell's values scatter about the glass's. Springs kept the hot anions from pairing. So fast a quench leaves more disorder than a real glass has, and the composition may really crystallise or unmix. VASP then calculated the cells in r²SCAN+rVV10 at one k-point, without spin. A cell counts as relaxed if no force is over 0.15 eV/Å. A learned potential proposes how the ions follow a strain or a field, and directions in which it slides are pinned. That can leave one cell's modulus a fifth too high. The moduli are Voigt's averages, an upper bound. Neighbours are counted within 1.32 times the cation's usual distance to its three nearest anions, and their means are over the cations. The mean bond length averages each kind of bond's median. The formation energy is from the elements' crystals and molecules, whose runs had their own cutoff and k-meshes, with no correction. The electrons' responses are plain r²SCAN's. The spectrum is of independent electrons on a finer mesh, with the empty bands raised by HSE06's shift. Tauc's line is fitted where α is 30,000 to 200,000 per cm, and no gap is given where it ends well below the cells' lowest transitions. The index is at 633 nm, from ε∞ in a finite field, with that spectrum's dispersion.", "check_against_measurements": {"summary": "Against measurements on dense films and bulk glasses of oxides and oxynitrides, this method's mean error, and its root-mean-square error in a change, were: density 1% low and 5% (45 cases); Young's modulus 18% low and 21% (29 cases); index 1% high and 3% (34 cases); dielectric constant κ 3% low and 37% (76 cases); Tauc gap 13% low and 23% (31 cases, and 1 with no value). Over amorphous materials of all sorts, they were 1% high and 2% for 50 bond lengths, and 1% high and 13% for 53 coordination numbers. No formation energy or thermal conductivity was compared.", "properties": {"density": {"bar": "met", "least_change_taken_as_resolved": "12%"}, "Young's modulus": {"bar": "missed, with an error in a change of 21% (23% among films), against a bar of 11% and 64% for predicting no change", "least_change_taken_as_resolved": "26%"}, "refractive index": {"bar": "missed, with an error in a change of 4.1% among films, against a bar of 3.5% and 19% for predicting no change", "least_change_taken_as_resolved": "7%"}, "dielectric constant κ": {"bar": "missed, with an error in a change of 37% (45% among films), against a bar of 15% and 90% for predicting no change", "least_change_taken_as_resolved": "57%"}, "Tauc gap": {"bar": "missed, with an error in a change of 23%, against a bar of 9% and 39% for predicting no change", "least_change_taken_as_resolved": "26%"}, "mean bond length": {"bar": "missed, with an error in a change of 2.7% among films, against a bar of 2% and 22% for predicting no change", "least_change_taken_as_resolved": "4%"}, "mean coordination number": {"bar": "missed, with an error in a change of 13% (15% among films), against a bar of 10% and 69% for predicting no change", "least_change_taken_as_resolved": "17%"}}}, "atoms_in_the_cell": {"Al": 4, "B": 10, "N": 18, "O": 42, "Si": 24}, "density_g_per_cm3": 2.503, "youngs_modulus_gpa": 112.782, "mean_coordination": 3.789, "mean_bond_length_angstrom": 1.629, "formation_energy_ev_per_atom": -2.233, "bulk_modulus_gpa": 75.428, "shear_modulus_gpa": 45.084, "failures": [], "structure_from_the_learned_potential": {"cubic_cell_side_angstrom": 10.652, "positions_angstrom": {"Al": [[0.848, 6.904, 7.307], [3.858, 2.864, 6.968], [7.87, 1.484, 5.442], [9.157, 8.69, 5.688]], "B": [[8.944, 10.014, 3.83], [2.6, 4.776, 3.175], [2.129, 4.315, 0.569], [5.699, 1.474, 1.062], [0.853, 3.154, 4.138], [5.072, 5.044, 5.895], [3.525, 2.475, 10.62], [6.509, 9.666, 6.245], [5.185, 7.226, 8.836], [9.556, 8.624, 8.311]], "N": [[9.291, 8.623, 3.864], [8.273, 3.012, 6.438], [3.786, 4.593, 6.299], [2.011, 3.919, 4.209], [3.797, 10.565, 3.472], [10.05, 8.103, 7.093], [8.864, 5.652, 10.014], [9.222, 0.057, 5.176], [7.312, 3.528, 9.111], [3.194, 5.923, 3.873], [5.807, 0.205, 1.8], [6.363, 6.426, 8.543], [3.626, 1.389, 5.802], [0.686, 4.567, 0.322], [8.819, 4.15, 1.658], [2.287, 8.41, 3.157], [4.955, 2.142, 10.62], [0.137, 8.358, 1.388]], "O": [[2.617, 1.536, 0.396], [3.025, 3.751, 10.349], [7.233, 8.427, 6.306], [10.134, 8.351, 9.499], [3.187, 9.999, 7.437], [4.375, 7.171, 9.91], [0.898, 0.573, 6.892], [6.212, 1.159, 4.367], [9.996, 3.717, 8.599], [4.951, 8.206, 3.116], [0.378, 2.157, 4.907], [2.401, 7.546, 7.678], [2.664, 2.064, 8.023], [8.186, 2.246, 3.728], [1.198, 5.858, 5.947], [8.41, 6.866, 1.924], [1.207, 10.278, 4.646], [7.126, 0.177, 6.768], [6.667, 5.431, 0.41], [7.915, 5.854, 6.567], [6.692, 0.817, 9.279], [0.67, 5.952, 8.715], [3.535, 8.126, 5.448], [2.024, 8.681, 10.061], [8.208, 10.591, 2.848], [2.522, 6.855, 1.092], [0.256, 6.515, 2.923], [8.975, 1.362, 8.291], [8.389, 9.416, 8.478], [6.076, 4.16, 5.548], [3.991, 9.172, 0.911], [1.381, 0.247, 2.22], [10.535, 3.522, 3.123], [6.718, 2.248, 1.666], [5.401, 9.819, 5.555], [5.288, 2.593, 7.862], [8.392, 4.777, 4.328], [5.478, 6.382, 5.879], [4.969, 8.118, 7.765], [2.554, 4.381, 1.88], [0.455, 10.622, 10.432], [0.006, 2.095, 1.028]], "Si": [[10.426, 3.634, 1.377], [0.5, 9.004, 10.517], [7.229, 5.22, 9.51], [2.155, 10.084, 3.372], [8.661, 2.966, 8.121], [1.162, 0.981, 0.805], [4.642, 0.504, 4.834], [4.706, 9.644, 2.281], [2.49, 5.165, 5.348], [8.809, 3.668, 3.271], [9.699, 7.629, 2.534], [2.543, 0.783, 7.06], [7.84, 0.238, 8.331], [7.676, 4.448, 5.766], [1.391, 7.432, 2.134], [5.997, 2.343, 9.241], [0.235, 0.624, 5.433], [6.997, 1.067, 2.798], [8.209, 5.59, 0.952], [3.611, 7.606, 3.916], [10.393, 5.015, 9.527], [3.477, 8.464, 7.034], [6.651, 6.876, 6.887], [3.259, 7.959, 0.126]]}}, "structure_relaxed_by_dft": {"cubic_cell_side_angstrom": 10.636, "positions_angstrom": {"Al": [[0.853, 6.899, 7.288], [3.852, 2.864, 6.966], [7.852, 1.485, 5.439], [9.131, 8.678, 5.691]], "B": [[8.941, 9.997, 3.823], [2.6, 4.76, 3.175], [2.129, 4.317, 0.563], [5.697, 1.467, 1.053], [0.853, 3.146, 4.156], [5.069, 5.029, 5.864], [3.52, 2.473, 10.596], [6.493, 9.661, 6.236], [5.18, 7.216, 8.823], [9.532, 8.591, 8.303]], "N": [[9.271, 8.604, 3.87], [8.274, 3.009, 6.426], [3.791, 4.583, 6.294], [2.015, 3.905, 4.214], [3.786, 10.556, 3.46], [10.035, 8.083, 7.088], [8.851, 5.641, 9.997], [9.208, 0.057, 5.178], [7.318, 3.518, 9.1], [3.192, 5.913, 3.876], [5.8, 0.204, 1.804], [6.357, 6.424, 8.527], [3.61, 1.398, 5.798], [0.688, 4.578, 0.317], [8.814, 4.153, 1.657], [2.282, 8.398, 3.157], [4.948, 2.138, 10.604], [0.125, 8.341, 1.397]], "O": [[2.607, 1.534, 0.382], [3.033, 3.755, 10.334], [7.221, 8.418, 6.279], [10.088, 8.326, 9.503], [3.203, 9.997, 7.448], [4.354, 7.16, 9.881], [0.898, 0.554, 6.903], [6.2, 1.154, 4.355], [9.994, 3.714, 8.576], [4.954, 8.197, 3.121], [0.358, 2.178, 4.95], [2.403, 7.542, 7.671], [2.653, 2.078, 8.024], [8.171, 2.245, 3.723], [1.194, 5.845, 5.935], [8.375, 6.855, 1.93], [1.206, 10.3, 4.63], [7.111, 0.185, 6.766], [6.647, 5.421, 0.402], [7.899, 5.844, 6.559], [6.691, 0.815, 9.281], [0.679, 5.956, 8.698], [3.527, 8.134, 5.443], [2.002, 8.656, 10.054], [8.213, 10.579, 2.835], [2.509, 6.832, 1.097], [0.245, 6.493, 2.926], [8.976, 1.349, 8.27], [8.358, 9.387, 8.46], [6.078, 4.152, 5.5], [3.988, 9.142, 0.906], [1.371, 0.239, 2.196], [10.531, 3.498, 3.117], [6.739, 2.239, 1.64], [5.381, 9.817, 5.553], [5.286, 2.589, 7.849], [8.404, 4.773, 4.32], [5.47, 6.375, 5.849], [4.976, 8.108, 7.741], [2.531, 4.358, 1.883], [0.435, 10.606, 10.397], [0.008, 2.098, 1.018]], "Si": [[10.417, 3.638, 1.366], [0.478, 8.985, 10.505], [7.221, 5.213, 9.487], [2.147, 10.073, 3.358], [8.66, 2.957, 8.103], [1.154, 0.977, 0.784], [4.625, 0.515, 4.823], [4.701, 9.626, 2.274], [2.496, 5.152, 5.348], [8.806, 3.662, 3.262], [9.671, 7.613, 2.537], [2.542, 0.789, 7.065], [7.834, 0.233, 8.329], [7.674, 4.44, 5.751], [1.38, 7.417, 2.141], [5.997, 2.345, 9.232], [0.225, 0.63, 5.446], [7.0, 1.07, 2.789], [8.188, 5.584, 0.947], [3.609, 7.595, 3.916], [10.384, 5.015, 9.505], [3.477, 8.464, 7.028], [6.633, 6.869, 6.868], [3.245, 7.935, 0.124]]}}, "run_times": ["melt and quench on the learned potential PET-MAD-S 1.6 (with VASP's single points, to correct its pressure), 6 runs (98 to 103 atoms): 2,678 to 7,291 s each on 4 vCPUs (AMD EPYC, Intel Xeon).", "r²SCAN+rVV10 relaxation in VASP, 6 runs (98 to 103 atoms): 241 to 1,067 s each on 16 vCPUs (AMD EPYC, Intel Xeon).", "r²SCAN response to a field in VASP, 4 runs (98 to 103 atoms): 1,070 to 1,545 s each on 16 vCPUs (AMD EPYC, Intel Xeon).", "r²SCAN response to a field in VASP (again, by damped steps, as the Born charges had missed their sum rule), 2 runs (98 to 103 atoms): 1,709 to 2,466 s each on 16 vCPUs (AMD EPYC).", "r²SCAN+rVV10 force constants in VASP, 4 runs (98 to 103 atoms): 422 to 567 s each on 16 vCPUs (AMD EPYC, Intel Xeon).", "r²SCAN+rVV10 elastic constants in VASP, 6 runs (98 to 103 atoms): 643 to 1,127 s each on 16 vCPUs (AMD EPYC, Intel Xeon).", "HSE06 levels in VASP, 4 runs (98 to 103 atoms): 113 to 169 s each on 16 vCPUs (AMD EPYC, Intel Xeon).", "r²SCAN optical spectrum in VASP, 4 runs (98 to 103 atoms): 434 to 688 s each on 16 vCPUs (AMD EPYC, Intel Xeon)."]}